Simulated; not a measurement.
{"formula": "RbSnI2Br", "space_group": "P2_1/m", "property": "effective masses", "method": {"name": "r²SCAN+rVV10 without spin–orbit coupling or phonons, as the bare bands' conductivity masses, averaged over each edge's carriers at 300 K", "program": "The DFT code and BoltzTraP2 26.3.1", "known_error": "In our tests against HSE06 with spin–orbit coupling, r²SCAN's mean masses were 8% off for the electrons of 12 semiconductors and 13% off for the holes of nine, which were mostly too light."}, "notes": ["A carrier's mass is the harmonic mean over directions.", "The distance to the next band is the least at one k-point, among the states within 0.1 eV of the edge.", "Spin–orbit coupling on its heavy atoms can change the masses markedly.", "Coordinates of k are in the reciprocal axes of the conventional cell.", "The remaining notes are on the crystal's structure and ground state.", "The gap of a halide in r²SCAN+rVV10 is typically 25 to 35% too narrow, by our tests."], "caution": "The crystal's structure or ground state is in some doubt; see the notes after the results.", "structure": {"cell": {"a": 6.182, "b": 8.569, "c": 8.426, "beta": 107.37}, "sites": [["Rb", "2e", 0.1837, 0.25, 0.3251], ["Sn", "2e", 0.4669, 0.25, 0.9456], ["I", "4f", 0.3239, 0.5057, 0.6975], ["Br", "2e", 0.8816, 0.25, 0.9119]], "relaxed_in": "r²SCAN+rVV10", "starting_structure": "a calculated one, made by putting other elements into a structure from the Materials Project or the Crystallography Open Database and relaxing it with the learned potential PET-OMat"}, "values": {"electron_mass_mₑ": 0.52, "electron_masses_by_direction_mₑ": {"at 2° from a": 0.21, "along b": 1.4, "at 2° from the normal to the ab plane": 4.2}, "electron_density_of_states_mass_mₑ": 0.9, "effective_density_of_conduction_states_at_300_K_per_cm3": 2.2e+19, "conduction_bottom_at": "zone-boundary point k = (0.5, 0, 0)", "distance_to_the_next_conduction_band_eV": 0.05, "hole_mass_mₑ": 1.4, "hole_masses_by_direction_mₑ": {"along b": 0.97, "at 2° from a": 1.1, "at 2° from the normal to the ab plane": 4.5}, "hole_density_of_states_mass_mₑ": 2.4, "effective_density_of_valence_states_at_300_K_per_cm3": 9.1e+19, "valence_top_at": "near k = (0.5, 0.25, 0)", "distance_to_the_next_valence_band_eV": 0.1}, "ground_state": {"method": "r²SCAN+rVV10", "program": "dft", "energy_above_hull_meV_per_atom": 47, "magnetic_order": "none"}, "notes_on_the_results": {"notes": ["The remaining notes are on the crystal's structure and ground state.", "The crystal's relaxation moved far from the starting structure."]}, "run_times": {"this_property": ["r²SCAN+rVV10 single point with band energies, 6 runs (10 atoms, 24 k-points): from 7 s (bands at 40 k-points) to 39 s (bands at 320 k-points) on 16 vCPUs, summing to 1.7 min.", "r²SCAN+rVV10 single point with band energies (10 atoms, 24 k-points, bands at 1 k-point): 15 s on 4 vCPUs (Intel Xeon).", "BoltzTraP2, band interpolation and Boltzmann transport (10 atoms, 6 bands, 782 irreducible k-points): 22 s on 4 vCPUs (AMD EPYC).", "Together these used 29 vCPU-minutes."]}}